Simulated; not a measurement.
{"formula": "Sr4Ni3O9", "space_group": "P321", "property": "infrared spectrum", "method": {"name": "r²SCAN+U (U = 2.4 eV on Ni), from the harmonic vibrations at Γ and the Born charges, with those charges from Berry phases, and with the electronic permittivity in HSE06", "program": "dft", "known_error": "In our tests of r²SCAN on 200 measured infrared and Raman lines of 41 crystals, half of the frequencies were within 1.6% and nine in ten within 7%, soft ones worst, but no intensity was compared with a measurement; none of those tests was on a magnet."}, "notes": ["In our tests HSE06's electronic permittivity was 5% below the measured one in MnO, and 7 to 25% below PBEsol+U's in four oxides.", "By symmetry, the optical modes are 22A1, seen in Raman spectra alone; 25A2, seen in infrared spectra alone; and 47E, seen in both Raman and infrared spectra.", "Only a few kinds of bond are examined in naming a mode's motion, so it may also stretch others.", "The magnetic order has less symmetry than the atoms, and the modes are averaged over its domains, so any splitting that it causes is left out.", "The lines are at their harmonic, transverse frequencies. Stability away from Γ wasn't calculated. Intensities are areas, averaged over directions and for a mole of the formula as it's written. A relative one has the largest as 100, and is null where symmetry forbids the line. Brackets give the direction of the field that is absorbed. Only the main shares of the kinetic energy are given.", "The remaining notes are on the crystal's structure and ground state.", "In our tests on oxides of divalent Mn or Ni, the gap in r²SCAN with a U was mostly too narrow, by up to 1.8 eV.", "r²SCAN+U can choose the wrong magnetic order, or give one to a crystal that really has none."], "caution": "The crystal's structure or ground state is in some doubt; see the notes after the results.", "structure": {"cell": {"a": 9.453, "c": 7.77}, "sites": [["Sr", "3e", 0.3601, 0, 0], ["Sr", "3f", 0.3323, 0, 0.5], ["Sr", "6g", 0.0245, 0.6923, 0.2497], ["Ni", "1a", 0, 0, 0], ["Ni", "2c", 0, 0, 0.3407], ["Ni", "2d", "1/3", "2/3", 0.0966], ["Ni", "2d", "1/3", "2/3", 0.417], ["Ni", "2d", "1/3", "2/3", 0.7469], ["O", "3f", 0.8499, 0, 0.5], ["O", "6g", 0.0135, 0.1651, 0.8006], ["O", "6g", 0.1732, 0.5197, 0.2572], ["O", "6g", 0.1816, 0.6729, 0.5591], ["O", "6g", 0.1835, 0.6834, 0.9581]], "relaxed_in": "r²SCAN+U (U = 2.4 eV on Ni)", "starting_structure": "a calculated one from the Materials Project"}, "values": {"infrared_active_lines": 72, "strongest_line_cm-1": 620, "its_intensity_km_per_mol": 1626, "total_intensity_km_per_mol": 8800, "highest_polar_longitudinal_frequency_cm-1": 683, "lines": [{"frequency_cm-1": 33, "symmetry": "E (⊥ c)", "relative_intensity": 3, "raman_active": true, "kinetic_energy": "Ni 45%, O 42%"}, {"frequency_cm-1": 60, "symmetry": "A2 (∥ c)", "relative_intensity": 6, "raman_active": false, "kinetic_energy": "O 75%, Sr 17%"}, {"frequency_cm-1": 78, "symmetry": "A2 (∥ c)", "relative_intensity": 7, "raman_active": false, "kinetic_energy": "Ni 87%", "motion": "stretches Ni–O"}, {"frequency_cm-1": 81, "symmetry": "E (⊥ c)", "relative_intensity": 0, "raman_active": true, "kinetic_energy": "Ni 63%, O 21%, Sr 16%"}, {"frequency_cm-1": 91, "symmetry": "E (⊥ c)", "relative_intensity": 0, "raman_active": true, "kinetic_energy": "Sr 84%"}, {"frequency_cm-1": 100, "symmetry": "A1", "relative_intensity": null, "raman_active": true, "kinetic_energy": "Sr 43%, Ni 36%, O 21%"}, {"frequency_cm-1": 101, "symmetry": "A2 (∥ c)", "relative_intensity": 0, "raman_active": false, "kinetic_energy": "Sr 65%, O 30%"}, {"frequency_cm-1": 101, "symmetry": "A1", "relative_intensity": null, "raman_active": true, "kinetic_energy": "Sr 61%, Ni 21%, O 18%"}, {"frequency_cm-1": 103, "symmetry": "E (⊥ c)", "relative_intensity": 2, "raman_active": true, "kinetic_energy": "Sr 91%"}, {"frequency_cm-1": 109, "symmetry": "E (⊥ c)", "relative_intensity": 2, "raman_active": true, "kinetic_energy": "Sr 90%"}, {"frequency_cm-1": 109, "symmetry": "A2 (∥ c)", "relative_intensity": 2, "raman_active": false, "kinetic_energy": "Sr 43%, O 29%, Ni 28%"}, {"frequency_cm-1": 120, "symmetry": "E (⊥ c)", "relative_intensity": 0, "raman_active": true, "kinetic_energy": "Sr 74%, Ni 19%"}, {"frequency_cm-1": 121, "symmetry": "A2 (∥ c)", "relative_intensity": 3, "raman_active": false, "kinetic_energy": "Sr 88%"}, {"frequency_cm-1": 121, "symmetry": "A1", "relative_intensity": null, "raman_active": true, "kinetic_energy": "O 50%, Sr 45%"}, {"frequency_cm-1": 124, "symmetry": "E (⊥ c)", "relative_intensity": 0, "raman_active": true, "kinetic_energy": "Sr 65%, Ni 30%"}, {"frequency_cm-1": 129, "symmetry": "A2 (∥ c)", "relative_intensity": 7, "raman_active": false, "kinetic_energy": "Sr 65%, Ni 24%"}, {"frequency_cm-1": 134, "symmetry": "E (⊥ c)", "relative_intensity": 0, "raman_active": true, "kinetic_energy": "Sr 67%, O 17%, Ni 16%"}, {"frequency_cm-1": 136, "symmetry": "E (⊥ c)", "relative_intensity": 3, "raman_active": true, "kinetic_energy": "Sr 90%"}, {"frequency_cm-1": 148, "symmetry": "A1", "relative_intensity": null, "raman_active": true, "kinetic_energy": "Sr 96%"}, {"frequency_cm-1": 150, "symmetry": "E (⊥ c)", "relative_intensity": 0, "raman_active": true, "kinetic_energy": "Sr 79%"}, {"frequency_cm-1": 152, "symmetry": "A1", "relative_intensity": null, "raman_active": true, "kinetic_energy": "Sr 68%, O 31%"}, {"frequency_cm-1": 153, "symmetry": "E (⊥ c)", "relative_intensity": 2, "raman_active": true, "kinetic_energy": "Sr 82%"}, {"frequency_cm-1": 154, "symmetry": "A2 (∥ c)", "relative_intensity": 1, "raman_active": false, "kinetic_energy": "Sr 92%"}, {"frequency_cm-1": 160, "symmetry": "E (⊥ c)", "relative_intensity": 3, "raman_active": true, "kinetic_energy": "Sr 57%, Ni 27%, O 16%"}, {"frequency_cm-1": 163, "symmetry": "A1", "relative_intensity": null, "raman_active": true, "kinetic_energy": "Sr 86%"}, {"frequency_cm-1": 165, "symmetry": "A2 (∥ c)", "relative_intensity": 0, "raman_active": false, "kinetic_energy": "Sr 90%"}, {"frequency_cm-1": 170, "symmetry": "E (⊥ c)", "relative_intensity": 0, "raman_active": true, "kinetic_energy": "Sr 65%, O 25%"}, {"frequency_cm-1": 181, "symmetry": "E (⊥ c)", "relative_intensity": 3, "raman_active": true, "kinetic_energy": "Sr 61%, Ni 21%, O 18%"}, {"frequency_cm-1": 184, "symmetry": "E (⊥ c)", "relative_intensity": 47, "raman_active": true, "kinetic_energy": "Sr 37%, O 35%, Ni 28%"}, {"frequency_cm-1": 185, "symmetry": "A2 (∥ c)", "relative_intensity": 18, "raman_active": false, "kinetic_energy": "Sr 63%, O 24%"}, {"frequency_cm-1": 187, "symmetry": "E (⊥ c)", "relative_intensity": 0, "raman_active": true, "kinetic_energy": "Sr 39%, O 32%, Ni 29%"}, {"frequency_cm-1": 193, "symmetry": "E (⊥ c)", "relative_intensity": 0, "raman_active": true, "kinetic_energy": "Sr 44%, O 32%, Ni 24%"}, {"frequency_cm-1": 197, "symmetry": "A2 (∥ c)", "relative_intensity": 1, "raman_active": false, "kinetic_energy": "O 92%"}, {"frequency_cm-1": 199, "symmetry": "E (⊥ c)", "relative_intensity": 50, "raman_active": true, "kinetic_energy": "Sr 35%, Ni 33%, O 32%"}, {"frequency_cm-1": 208, "symmetry": "A2 (∥ c)", "relative_intensity": 5, "raman_active": false, "kinetic_energy": "O 70%, Sr 28%"}, {"frequency_cm-1": 211, "symmetry": "A1", "relative_intensity": null, "raman_active": true, "kinetic_energy": "Sr 78%, O 20%"}, {"frequency_cm-1": 216, "symmetry": "E (⊥ c)", "relative_intensity": 0, "raman_active": true, "kinetic_energy": "Ni 52%, O 39%"}, {"frequency_cm-1": 218, "symmetry": "E (⊥ c)", "relative_intensity": 2, "raman_active": true, "kinetic_energy": "Ni 46%, O 30%, Sr 24%"}, {"frequency_cm-1": 219, "symmetry": "A2 (∥ c)", "relative_intensity": 0, "raman_active": false, "kinetic_energy": "Sr 76%, O 23%"}, {"frequency_cm-1": 228, "symmetry": "A1", "relative_intensity": null, "raman_active": true, "kinetic_energy": "O 79%, Sr 17%"}, {"frequency_cm-1": 241, "symmetry": "E (⊥ c)", "relative_intensity": 4, "raman_active": true, "kinetic_energy": "O 88%"}, {"frequency_cm-1": 263, "symmetry": "A1", "relative_intensity": null, "raman_active": true, "kinetic_energy": "O 97%"}, {"frequency_cm-1": 263, "symmetry": "E (⊥ c)", "relative_intensity": 0, "raman_active": true, "kinetic_energy": "O 85%"}, {"frequency_cm-1": 264, "symmetry": "E (⊥ c)", "relative_intensity": 0, "raman_active": true, "kinetic_energy": "O 85%"}, {"frequency_cm-1": 284, "symmetry": "A2 (∥ c)", "relative_intensity": 38, "raman_active": false, "kinetic_energy": "Ni 69%, O 28%"}, {"frequency_cm-1": 286, "symmetry": "A1", "relative_intensity": null, "raman_active": true, "kinetic_energy": "Ni 66%, O 33%"}, {"frequency_cm-1": 315, "symmetry": "A2 (∥ c)", "relative_intensity": 0, "raman_active": false, "kinetic_energy": "O 99%"}, {"frequency_cm-1": 317, "symmetry": "E (⊥ c)", "relative_intensity": 0, "raman_active": true, "kinetic_energy": "O 73%, Ni 24%"}, {"frequency_cm-1": 329, "symmetry": "E (⊥ c)", "relative_intensity": 0, "raman_active": true, "kinetic_energy": "O 76%, Ni 23%", "motion": "stretches Ni–O"}, {"frequency_cm-1": 338, "symmetry": "E (⊥ c)", "relative_intensity": 0, "raman_active": true, "kinetic_energy": "O 78%, Ni 20%"}, {"frequency_cm-1": 346, "symmetry": "A2 (∥ c)", "relative_intensity": 0, "raman_active": false, "kinetic_energy": "O 99%"}, {"frequency_cm-1": 351, "symmetry": "A1", "relative_intensity": null, "raman_active": true, "kinetic_energy": "O 98%"}, {"frequency_cm-1": 357, "symmetry": "A1", "relative_intensity": null, "raman_active": true, "kinetic_energy": "O 50%, Ni 49%"}, {"frequency_cm-1": 361, "symmetry": "A2 (∥ c)", "relative_intensity": 1, "raman_active": false, "kinetic_energy": "Ni 53%, O 46%"}, {"frequency_cm-1": 361, "symmetry": "A1", "relative_intensity": null, "raman_active": true, "kinetic_energy": "O 52%, Ni 48%"}, {"frequency_cm-1": 385, "symmetry": "E (⊥ c)", "relative_intensity": 0, "raman_active": true, "kinetic_energy": "O 95%"}, {"frequency_cm-1": 385, "symmetry": "A2 (∥ c)", "relative_intensity": 4, "raman_active": false, "kinetic_energy": "O 71%, Ni 28%"}, {"frequency_cm-1": 390, "symmetry": "E (⊥ c)", "relative_intensity": 0, "raman_active": true, "kinetic_energy": "O 91%"}, {"frequency_cm-1": 394, "symmetry": "E (⊥ c)", "relative_intensity": 0, "raman_active": true, "kinetic_energy": "O 96%"}, {"frequency_cm-1": 398, "symmetry": "E (⊥ c)", "relative_intensity": 0, "raman_active": true, "kinetic_energy": "O 70%, Ni 30%"}, {"frequency_cm-1": 409, "symmetry": "E (⊥ c)", "relative_intensity": 0, "raman_active": true, "kinetic_energy": "O 76%, Ni 24%"}, {"frequency_cm-1": 409, "symmetry": "A2 (∥ c)", "relative_intensity": 13, "raman_active": false, "kinetic_energy": "O 82%, Ni 17%"}, {"frequency_cm-1": 411, "symmetry": "E (⊥ c)", "relative_intensity": 0, "raman_active": true, "kinetic_energy": "O 76%, Ni 24%"}, {"frequency_cm-1": 420, "symmetry": "A1", "relative_intensity": null, "raman_active": true, "kinetic_energy": "O 78%, Ni 22%"}, {"frequency_cm-1": 439, "symmetry": "E (⊥ c)", "relative_intensity": 1, "raman_active": true, "kinetic_energy": "O 87%"}, {"frequency_cm-1": 447, "symmetry": "E (⊥ c)", "relative_intensity": 0, "raman_active": true, "kinetic_energy": "O 93%"}, {"frequency_cm-1": 455, "symmetry": "E (⊥ c)", "relative_intensity": 0, "raman_active": true, "kinetic_energy": "O 93%"}, {"frequency_cm-1": 464, "symmetry": "E (⊥ c)", "relative_intensity": 0, "raman_active": true, "kinetic_energy": "O 95%", "motion": "stretches Ni–O"}, {"frequency_cm-1": 476, "symmetry": "E (⊥ c)", "relative_intensity": 0, "raman_active": true, "kinetic_energy": "O 98%", "motion": "stretches Ni–O"}, {"frequency_cm-1": 483, "symmetry": "A1", "relative_intensity": null, "raman_active": true, "kinetic_energy": "O 80%, Ni 19%", "motion": "stretches Ni–O"}, {"frequency_cm-1": 493, "symmetry": "A2 (∥ c)", "relative_intensity": 17, "raman_active": false, "kinetic_energy": "O 84%, Ni 16%", "motion": "stretches Ni–O"}, {"frequency_cm-1": 498, "symmetry": "E (⊥ c)", "relative_intensity": 0, "raman_active": true, "kinetic_energy": "O 94%", "motion": "stretches Ni–O"}, {"frequency_cm-1": 508, "symmetry": "A1", "relative_intensity": null, "raman_active": true, "kinetic_energy": "O 79%, Ni 21%"}, {"frequency_cm-1": 528, "symmetry": "A2 (∥ c)", "relative_intensity": 67, "raman_active": false, "kinetic_energy": "O 65%, Ni 35%", "motion": "stretches Ni–O"}, {"frequency_cm-1": 532, "symmetry": "E (⊥ c)", "relative_intensity": 13, "raman_active": true, "kinetic_energy": "O 88%", "motion": "stretches Ni–O"}, {"frequency_cm-1": 548, "symmetry": "E (⊥ c)", "relative_intensity": 22, "raman_active": true, "kinetic_energy": "O 89%", "motion": "stretches Ni–O"}, {"frequency_cm-1": 549, "symmetry": "A2 (∥ c)", "relative_intensity": 29, "raman_active": false, "kinetic_energy": "O 62%, Ni 38%", "motion": "stretches Ni–O"}, {"frequency_cm-1": 551, "symmetry": "A1", "relative_intensity": null, "raman_active": true, "kinetic_energy": "O 68%, Ni 32%", "motion": "stretches Ni–O"}, {"frequency_cm-1": 567, "symmetry": "E (⊥ c)", "relative_intensity": 0, "raman_active": true, "kinetic_energy": "O 82%, Ni 18%", "motion": "stretches Ni–O"}, {"frequency_cm-1": 576, "symmetry": "E (⊥ c)", "relative_intensity": 0, "raman_active": true, "kinetic_energy": "O 92%", "motion": "stretches Ni–O"}, {"frequency_cm-1": 579, "symmetry": "A1", "relative_intensity": null, "raman_active": true, "kinetic_energy": "O 80%, Ni 20%", "motion": "stretches Ni–O"}, {"frequency_cm-1": 583, "symmetry": "E (⊥ c)", "relative_intensity": 24, "raman_active": true, "kinetic_energy": "O 82%, Ni 18%", "motion": "stretches Ni–O"}, {"frequency_cm-1": 592, "symmetry": "A2 (∥ c)", "relative_intensity": 10, "raman_active": false, "kinetic_energy": "O 84%, Ni 15%", "motion": "stretches Ni–O"}, {"frequency_cm-1": 594, "symmetry": "E (⊥ c)", "relative_intensity": 1, "raman_active": true, "kinetic_energy": "O 81%, Ni 19%", "motion": "stretches Ni–O"}, {"frequency_cm-1": 599, "symmetry": "A2 (∥ c)", "relative_intensity": 6, "raman_active": false, "kinetic_energy": "O 99%", "motion": "stretches Ni–O"}, {"frequency_cm-1": 606, "symmetry": "A2 (∥ c)", "relative_intensity": 12, "raman_active": false, "kinetic_energy": "O 95%", "motion": "stretches Ni–O"}, {"frequency_cm-1": 609, "symmetry": "A1", "relative_intensity": null, "raman_active": true, "kinetic_energy": "O 94%", "motion": "stretches Ni–O"}, {"frequency_cm-1": 620, "symmetry": "E (⊥ c)", "relative_intensity": 100, "raman_active": true, "kinetic_energy": "O 76%, Ni 24%", "motion": "stretches Ni–O"}, {"frequency_cm-1": 635, "symmetry": "A1", "relative_intensity": null, "raman_active": true, "kinetic_energy": "O 80%, Ni 20%", "motion": "stretches Ni–O"}, {"frequency_cm-1": 641, "symmetry": "E (⊥ c)", "relative_intensity": 0, "raman_active": true, "kinetic_energy": "O 72%, Ni 28%", "motion": "stretches Ni–O"}, {"frequency_cm-1": 656, "symmetry": "A1", "relative_intensity": null, "raman_active": true, "kinetic_energy": "O 93%", "motion": "stretches Ni–O"}, {"frequency_cm-1": 661, "symmetry": "E (⊥ c)", "relative_intensity": 1, "raman_active": true, "kinetic_energy": "O 77%, Ni 23%", "motion": "stretches Ni–O"}, {"frequency_cm-1": 670, "symmetry": "A1", "relative_intensity": null, "raman_active": true, "kinetic_energy": "O 89%", "motion": "stretches Ni–O"}, {"frequency_cm-1": 674, "symmetry": "A2 (∥ c)", "relative_intensity": 3, "raman_active": false, "kinetic_energy": "O 86%", "motion": "stretches Ni–O"}]}, "ground_state": {"method": "r²SCAN+U", "program": "dft", "energy_above_hull_meV_per_atom": 0, "magnetic_order": "ferrimagnetic", "kind_of_order_is_decided_in_this_method": false}, "notes_on_the_results": {"notes": ["The Born charges, as means over directions and each element's atoms, are 2.72 for Sr, 2.16 for Ni and −1.93 for O. A line's dipole needn't follow from the mean Born charges, since their principal values run from 1.78 to 3.44 for Sr, from 1.19 to 4.89 for Ni and from −2.92 to −0.89 for O.", "The remaining notes are on the crystal's structure and ground state.", "The magnetic order is undecided, since the lowest states are too close to rank with confidence."]}, "run_times": {"this_property": ["r²SCAN+U finite-difference Γ-point phonons with their ground state (48 atoms, 36 k-points, spin-polarised): 74 min on 16 vCPUs (AMD EPYC).", "r²SCAN+U single point with Berry-phase polarisation, 33 runs (48 atoms, 36 k-points, spin-polarised): 53 s to 5.2 min each on 16 vCPUs, summing to 62 min.", "r²SCAN+U single point with Berry-phase polarisation, 53 runs (48 atoms, 36 k-points, spin-polarised): 2.9 to 15 min each on 4 vCPUs, summing to 6.3 h.", "r²SCAN+U single point with Berry-phase polarisation, 11 runs (48 atoms, 36 k-points, spin-polarised): 6 to 7 s each on one H100 GPU, summing to 69 s.", "HSE06 single point (48 atoms, 9 k-points, spin-polarised): 11 min on 16 vCPUs (AMD EPYC).", "HSE06 DFPT permittivity and Born charges with their ground state (48 atoms, 9 k-points, further k-points of its own for the field's response, spin-polarised): 13 min on 32 vCPUs (Intel Xeon).", "Together these used 72 vCPU-hours and 69 s of an H100."]}}